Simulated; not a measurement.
{"formula": "In3AlAs4", "space_group": "P-43m", "property": "a dopant's or impurity's charge states, levels and formation energy", "of": {"defect": "interstitial Pt"}, "series": ["Guests between the atoms in In3AlAs4 (P-43m)", "Pt between the atoms in different crystals"], "results": {"r²SCAN+rVV10": {"method": {"name": "r²SCAN+rVV10 supercell at one k-point, searched from several starting structures in PBEsol, corrected for its size, and set against HSE06's band edges, with the energies of the states that are stable or nearly so from a larger supercell of 96 atoms at four k-points", "program": "VASP 6.6.1 for the supercells and the alignment of the band edges, and our DFT code for the host's permittivities, gap in HSE06 and competing phases, with our own scripts for the search, the relaxations and the size correction", "known_error": "As it's run here, against 10 measured levels of interstitials (all in Si or Ge), this method was 0.08 eV off on average, or 7% of the gap (18% at worst), where guessing mid-gap is 27% off. Any that it didn't find in the gap (2) count as at its edge. That passed our mark. As it's run here, against 33 measured levels of 4d and 5d metals on a site (21 in Si or Ge), this method was 0.18 eV off on average, or 14% of the gap (35% at worst), and mostly too high, where guessing mid-gap is 26% off. Any that it didn't find in the gap (5) count as at its edge. That passed our mark. The tests of the method as it's run here weren't blind: the calculation, and our rules for which values count, were refined after results on those cases had been seen, though nothing was fitted to them. Formation energies were checked only for 8 interstitial 3d metals in Si, and were 0.43 eV (16%) from measured ones on average, and mostly too low.", "formation_energies": "They are VASP's, all shifted by under 0.01 eV, which is our DFT code's difference from it on single points at a charge of 0, each with its own elements. That is because VASP's PAW files here are lighter."}, "values": {"host_band_gap_in_HSE06_eV": 1.04, "stable_charges": [1, 0], "transition_levels": [{"charges": "+1/0", "above_valence_band_eV": 0.3, "below_conduction_band_eV": 0.73}], "formation_energy_with_fermi_level_at_valence_band_top_eV": {"+3": 3.11, "+2": 2.31, "+1": 2.28, "0": 2.59}, "formation_energy_with_fermi_level_in_mid_gap_eV": 2.59, "growth_for_these_energies": {"favours_the_defect": "most", "chemical_potentials_from_elements_at_0_K_eV": {"Pt": -1.24}, "in_equilibrium_with": ["the phases into which the crystal would decompose, in its place", "solid PtAs₂ from the Materials Project", "solid AlAs from the Materials Project", "solid PtAl from the Materials Project"]}, "unpaired_electrons": {"+1": 1, "0": 0}}, "bader_charges": {"method": "Bader's partition of r²SCAN+rVV10's density in our DFT code, on VASP's structures and spins, in units of e. They are usually much smaller than formal charges.", "by_the_cell's_charge": {"+1": {"guest": -0.66, "nearest_neighbours": [{"element": "In", "count": 2, "mean_charge": 0.86, "in_the_perfect_crystal": 0.84}, {"element": "Al", "count": 1, "mean_charge": 2.11, "in_the_perfect_crystal": 2.08}, {"element": "As", "count": 3, "mean_charge": -0.93, "in_the_perfect_crystal": -1.15}]}, "0": {"guest": -0.85, "nearest_neighbours": [{"element": "In", "count": 2, "mean_charge": 0.86, "in_the_perfect_crystal": 0.84}, {"element": "Al", "count": 1, "mean_charge": 2.12, "in_the_perfect_crystal": 2.08}, {"element": "As", "count": 3, "mean_charge": -0.97, "in_the_perfect_crystal": -1.15}]}}}, "second_code": {"method": "Our DFT code repeated the stable states in r²SCAN+rVV10 as single points on VASP's structures and spins, with its own PAW files and its own energies of the elements. It then searched each for a lower electronic state, with the spin free and the atoms held. The structures, the band edges, any change in a larger supercell and any hydrogen-like estimate are taken from the first calculation, so those aren't checked.", "levels_above_valence_band": {"(+1/0)": {"VASP_eV": 0.3, "dft_eV": 0.31, "difference_as_percent_of_the_gap": 0.4}}, "formation_energy_from_the_elements_in_mid_gap": {"VASP_eV": 1.34, "dft_eV": 1.34, "difference_as_percent": -0.2}, "search_by_charge": {"+1": "It found no state more than 0.05 eV lower.", "0": "It found no state more than 0.05 eV lower."}}, "g0w0": {"method": "Our DFT code ran G₀W₀ from r²SCAN, without spin–orbit coupling, on the host's own cell, with a k-mesh of 3×3×3, and on the defect's closed shells, with the supercell's 48 sites and one k-point. A closed shell's quasiparticle gives the level with the atoms held, and our own code corrects that for the cell's size, taking its charge as a point. VASP's energy of the relaxation that follows is added where an electron leaves, and subtracted where one arrives. A level that takes several electrons at once is the mean of its steps. These levels weren't converged in the cell's size or checked against measurements, and a d or f level can depend strongly on the functional from which G₀W₀ starts.", "host's_gap_eV": 1.07, "levels": {"(+1/0)": {"r²SCAN+rVV10's_level_as_percent_of_HSE06's_gap": 29, "G₀W₀'s_level_above_its_valence_band_eV": 0.31, "as_percent_of_its_gap": 29, "steps": [{"from_charge": 0, "to_charge": 1, "G₀W₀'s_level_with_the_atoms_held_eV": 0.06, "r²SCAN+rVV10's_relaxation_energy_eV": 0.2, "change_in_a_larger_supercell_eV": 0.05}]}}}}, "HSE06": {"method": {"name": "HSE06 supercell at one k-point, with the atoms relaxed from where r²SCAN+rVV10 left them after a search in PBEsol, and corrected for its size, with r²SCAN+rVV10's changes of energy in a larger supercell of 96 atoms at four k-points", "program": "Our DFT code, after the semilocal runs in VASP 6.6.1, with our own scripts for the search, the relaxations and the size correction", "known_error": "As it's run here, against 9 measured levels of interstitials (all in Si or Ge), this method was 0.13 eV off on average, or 12% of the gap (28% at worst), where guessing mid-gap is 26% off. Any that it didn't find in the gap (2) count as at its edge. That missed our pass mark, since it lacked over a fifth of the levels. It gave no value for 1 more. As it's run here, against 33 measured levels of 4d and 5d metals on a site (21 in Si or Ge), this method was 0.12 eV off on average, or 10% of the gap (32% at worst), and mostly too high, where guessing mid-gap is 26% off. Any that it didn't find in the gap (6) count as at its edge. That passed our mark. The tests of the method as it's run here weren't blind: the calculation, and our rules for which values count, were refined after results on those cases had been seen, though nothing was fitted to them."}, "values": {"host_band_gap_eV": 1.04, "stable_charges": [1, 0], "transition_levels": [{"charges": "+1/0", "above_valence_band_eV": 0.31, "below_conduction_band_eV": 0.73}]}}, "DD-RSH-CAM": {"method": {"name": "DD-RSH-CAM supercell at one k-point, with the atoms relaxed from where r²SCAN+rVV10 left them after a search in PBEsol, and corrected for its size, with r²SCAN+rVV10's changes of energy in a larger supercell of 96 atoms at four k-points", "program": "Our DFT code, after the semilocal runs in VASP 6.6.1, with our own scripts for the search, the relaxations and the size correction", "known_error": "As it's run here, against 9 measured levels of interstitials (all in Si or Ge), this method was 0.23 eV off on average, or 20% of the gap (54% at worst), and mostly too high, where guessing mid-gap is 26% off. Any that it didn't find in the gap (2) count as at its edge. That missed our pass mark, since it lacked over a fifth of the levels. It gave no value for 1 more. As it's run here, against 31 measured levels of 4d and 5d metals on a site (21 in Si or Ge), this method was 0.17 eV off on average, or 13% of the gap (32% at worst), and mostly too high, where guessing mid-gap is 25% off. Any that it didn't find in the gap (6) count as at its edge. That passed our mark. It gave no value for 2 more. The tests of the method as it's run here weren't blind: the calculation, and our rules for which values count, were refined after results on those cases had been seen, though nothing was fitted to them."}, "values": {"host_band_gap_eV": 1.15, "stable_charges": [1, 0], "transition_levels": [{"charges": "+1/0", "above_valence_band_eV": 0.29, "below_conduction_band_eV": 0.86}], "capture_of_a_carrier": {"check_of_the_relaxation_energy": {"method": "r²SCAN+rVV10 in VASP, on its own structures, corrected for each cell's size", "in_the_first_supercell_at_one_k_point_eV": 0.26, "in_96_atoms_with_four_k_points_eV": 0.28}, "charge_before": 1, "captures": "electron", "zero_phonon_line_eV": 0.86, "relaxation_energy_eV": 0.29, "mean_phonon_energy_meV": 18, "huang_rhys_factor": 16.4, "classical_barrier_to_nonradiative_capture_eV": 0.28, "emission_peak_if_radiative_eV": 0.57, "emission_width_at_300_K_eV": 0.29}}}}, "formation_energy_from_the_elements_in_mid_gap": {"about": "The guest comes from its element at 0 K, and any atom that it replaces returns to its own, so no compound limits their chemical potentials. The Fermi level is in the middle of HSE06's gap, and each method has its own lowest charge there. The elements have r²SCAN's structures and magnetic orders in each method, but for weak moments and moves worth under 0.05 eV, and any change that r²SCAN found in a larger supercell is added in each. Unless it's noted otherwise, the r²SCAN and rev-vdW-DF2 values are VASP's, shifted by our DFT code's difference from it on single points in r²SCAN. The HSE06 value comes from the same code and supercells as its levels, with no dispersion forces. The rev-vdW-DF2 value comes from single points in VASP on r²SCAN's structures and spins, at each charge within 0.5 eV of the lowest in r²SCAN. HSE06's and rev-vdW-DF2's formation energies haven't been checked against measurements. HSE06's value rests on elemental Pt, and a hybrid is poorly suited to a metal with partly filled d bands.", "r²SCAN+rVV10": {"program": "VASP, shifted towards our DFT code", "charge": 0, "energy_eV": 1.34}, "HSE06": {"program": "our DFT code", "charge": 0, "energy_eV": 1.04, "by_charge_with_fermi_level_at_valence_band_top_eV": {"+1": 0.73, "0": 1.04}}, "rev-vdW-DF2": {"program": "VASP, shifted towards our DFT code", "charge": 0, "energy_eV": 1.42}, "agreement": {"on_the_sign": "they agree", "spread_eV": 0.38, "spread_as_percent_of_the_mean_size": 30}}, "explaining_quantities": {"about": "These are for the first supercell, and the charges that came out stable, except those whose energy is only an estimate. Each functional relaxes from the last one's structure, and stops once it's predicted to gain under 8 meV more (16 in r²SCAN, after its first step), so distances may be a few hundredths of an Å off its own minimum, or still the last one's. One k-point can split bonds that should be equal, by as much as 6% for a soft centre in a narrow gap, and so a splitting of that size doesn't show a real distortion. A guest's move off its site may be false too. Orbitals are Kohn–Sham ones at the supercell's one k-point, which misses the band edges, and count from that functional's own valence-band top with no correction for the cell's charge, so they aren't transition levels. The nearest atoms needn't all be bonded.", "host_band_edges_on_r²SCAN+rVV10's_structure_with_the_mean_potentials_aligned": {"r²SCAN+rVV10": {"valence_band_top_eV": 0.0, "conduction_band_bottom_eV": 0.74}, "HSE06": {"valence_band_top_eV": -0.17, "conduction_band_bottom_eV": 0.87}}, "host_static_permittivity_in_r²SCAN_principal_values": [13.6, 13.6, 13.6], "r²SCAN+rVV10": {"moments_and_shares": "within VASP's atomic spheres", "by_charge": {"+1": {"no_atom_moved_in_this_functional": true, "nearest_atoms_Å": {"As": [2.4, 2.56, 2.6], "In": [2.63, 2.66], "Al": [2.75]}, "largest_move_of_a_host_atom_Å": 0.26, "the_cell's_moment_μB": 1, "moment_on_the_guest_μB": 0.21, "highest_filled_orbital": {"eV": -0.19, "percent_on_the_guest": 27}, "lowest_empty_orbital": {"eV": 0.37, "percent_on_the_guest": 32}}, "0": {"no_atom_moved_in_this_functional": true, "nearest_atoms_Å": {"Al": [2.5], "As": [2.53, 2.53, 2.59], "In": [2.65, 2.66]}, "largest_move_of_a_host_atom_Å": 0.17, "the_cell's_moment_μB": 0, "highest_filled_orbital": {"eV": 0.08, "percent_on_the_guest": 33}, "lowest_empty_orbital": {"eV": 1.94, "percent_on_the_guest": 12}}}}, "HSE06": {"moments_and_shares": "Hirshfeld's and Voronoi's, in our DFT code", "by_charge": {"+1": {"nearest_atoms_Å": {"As": [2.4, 2.57, 2.6], "In": [2.63, 2.66], "Al": [2.77]}, "largest_move_of_a_host_atom_Å": 0.28, "the_cell's_moment_μB": 1, "moment_on_the_guest_μB": 0.22, "highest_filled_orbital": {"eV": -0.22, "percent_on_the_guest": 14}, "lowest_empty_orbital": {"eV": 0.78, "percent_on_the_guest": 19}}, "0": {"nearest_atoms_Å": {"Al": [2.5], "As": [2.52, 2.53, 2.59], "In": [2.65, 2.67]}, "largest_move_of_a_host_atom_Å": 0.17, "the_cell's_moment_μB": 0, "highest_filled_orbital": {"eV": 0.03, "percent_on_the_guest": 18}, "lowest_empty_orbital": {"eV": 2.33, "percent_on_the_guest": 7}}}}, "DD-RSH-CAM": {"moments_and_shares": "Hirshfeld's and Voronoi's, in our DFT code", "by_charge": {"+1": {"nearest_atoms_Å": {"As": [2.4, 2.56, 2.6], "In": [2.63, 2.67], "Al": [2.76]}, "largest_move_of_a_host_atom_Å": 0.27, "the_cell's_moment_μB": 1, "moment_on_the_guest_μB": 0.23, "highest_filled_orbital": {"eV": -0.26, "percent_on_the_guest": 12}, "lowest_empty_orbital": {"eV": 0.81, "percent_on_the_guest": 18}}, "0": {"nearest_atoms_Å": {"Al": [2.49], "As": [2.52, 2.53, 2.59], "In": [2.65, 2.67]}, "largest_move_of_a_host_atom_Å": 0.17, "the_cell's_moment_μB": 0, "highest_filled_orbital": {"eV": -0.01, "percent_on_the_guest": 16}, "lowest_empty_orbital": {"eV": 2.39, "percent_on_the_guest": 6}}}}}, "structure": {"host": {"relaxed_in": "r²SCAN+rVV10", "relaxed_by": "our DFT code", "cell": {"a": 5.973}, "sites": [["In", "3c", 0, 0.5, 0.5], ["Al", "1a", 0, 0, 0], ["As", "4e", 0.2392, 0.2392, 0.2392]], "starting_structure": "an ordered model of a disordered alloy, made by putting other elements into a structure from the Materials Project or the Crystallography Open Database and relaxing it with the learned potential PET-OMat"}, "defect_in_r²SCAN+rVV10": {"supercell_vectors_Å": [[-5.973, -5.973, 5.973], [-5.973, 5.973, 5.973], [-5.973, 0.0, -11.945]], "the_16_nearest_atoms_from_the_guest_by_charge_Å": {"+1": [["As", -2.17, 0.77, 0.69], ["As", 1.16, -2.19, 0.63], ["As", 1.15, 0.73, -2.22], ["In", -0.34, -0.77, 2.49], ["In", -0.38, 2.51, -0.8], ["Al", 2.58, -0.64, -0.71], ["As", -2.02, -2.1, -2.16], ["Al", -3.52, -0.7, -0.77], ["In", -0.5, -3.69, -0.75], ["In", -0.46, -0.7, -3.73], ["In", 2.51, 2.29, 2.25], ["As", 3.99, 0.76, 0.74], ["As", 1.16, 0.79, 3.91], ["As", 1.15, 3.94, 0.74], ["In", -3.44, 2.39, 2.37], ["As", -2.04, -2.1, 3.9]], "0": [["Al", 2.33, -0.65, -0.64], ["As", 0.94, 0.79, -2.21], ["As", 0.9, -2.22, 0.79], ["As", -2.33, 0.77, 0.82], ["In", -0.73, 2.46, -0.68], ["In", -0.69, -0.7, 2.48], ["As", -2.23, -2.07, -2.06], ["In", -0.68, -0.66, -3.64], ["Al", -3.69, -0.64, -0.67], ["In", -0.72, -3.69, -0.64], ["As", 3.75, 0.75, 0.81], ["In", 2.22, 2.27, 2.29], ["As", 0.85, 3.93, 0.8], ["As", 0.87, 0.78, 3.96], ["As", 3.76, -2.08, -2.05], ["In", 2.35, -3.62, 2.48]]}}}, "notes": {"on all the methods": ["Charges from +4 to −2 were calculated, in a supercell of 48 atoms whose images lie 10.3 Å apart. There, at one mean-value k-point, away from Γ, VASP relaxed 126 defect structures with PBEsol, and then, with r²SCAN+rVV10, the best at each charge that the defect held. A relaxation stops, often at its first step in the second functional, once it is predicted to gain under 4 meV more in the first or 8 meV in the second (16 after its first step), and that gain is counted. One that runs out of steps may have up to 50 meV left. The size correction (after Kumagai and Oba) uses a static permittivity of 13.6. Of the structures in PBEsol, 72 began from random places, at charges of +2, +1 and 0. An earlier best structure at each such charge was also relaxed further in PBEsol, towards a tolerance of 0.2 meV. Where PBEsol left other forms near the best there, the lowest few were relaxed in r²SCAN+rVV10 too. Last, seven in PBEsol began from the best structure of a nearby charge. That stage, with its finds carried to nearby charges, lowered the first supercell's own state by 0.21 eV at +4 and 0.06 eV at +2. Since the first supercell's size can decide between close structures, one more of them, at a charge of 0, was relaxed in r²SCAN+rVV10 in a larger one too. No clearly lower state came of that.", "Only its likeliest places and some random ones were calculated, so a lower one may have been missed.", "A guest that takes a host atom's site, and leaves that atom between the others, can count as this defect too, but the search often misses such forms. The values aren't compared with those of the two as separate defects, which may cost less.", "Only the nearest neighbours are listed, so longer bonds may be left out.", "Every value leaves out spin–orbit coupling, which in r²SCAN+rVV10 narrows the host's gap by 0.10 eV (14%). It is strong in the 5d shell of Pt, so any level or spin that involves that shell is less sure.", "The host was relaxed with its symmetry kept. On a coarser k-mesh that both codes took, VASP's gap with the supercell's PAW files differs from our DFT code's in HSE06 by −0.013 eV (−1.3%), and in DD-RSH-CAM by −0.074 eV (−6.4%). The conduction-band bottom is set by our DFT code's gap, so depths below it from VASP's cells would change by as much against VASP's own.", "DD-RSH-CAM's share of exact exchange comes from the electronic permittivity in r²SCAN, and wasn't made self-consistent. Fitted to the screening in the random-phase approximation on r²SCAN's bands, its inverse range is 1.17 Å⁻¹.", "The search can still miss a lower structure. In 91 settled defects of a random sample, twelve further random starting structures at each charge that they held lowered the least energy at some Fermi level by over 0.1 eV in 11, in r²SCAN's first supercell. The median of those falls was 0.4 eV (17% of the gap), and the largest 1.9 eV. Counting unstable charges too, 27 of 424 states fell by over 0.1 eV. This record's search had one more round than was tested there, and how often that still misses a structure wasn't measured.", "At a charge of +4 and +2, the search's last stage replaced its earlier state, for a gain of under 0.5 eV. That earlier state could still be the lower in a larger supercell or a hybrid.", "To scale any error here, 0.1 eV is 9.6% of this crystal's gap in HSE06. The tests and other runs of ours that the methods' notes cite mostly used earlier builds of the programs."], "on r²SCAN+rVV10": ["Aligned by the mean electrostatic potential, HSE06's valence-band top lies 0.17 eV below r²SCAN+rVV10's, and its conduction-band bottom 0.13 eV above r²SCAN+rVV10's, whose gap is 0.74 eV with the supercell's settings. Unless it is said below, a deep level stays put while those edges move, so its depth changes by that edge's shift.", "That changed their energies by −0.13 eV at +2, −0.01 eV at +1 and +0.04 eV at 0. In that cell they and the perfect crystal were last relaxed with four k-points in place of one, which by itself changed their energies by up to 0.02 eV. The results include those changes, while the structures and the relaxation that follows a capture are the first cell's. Any other charge takes the change of the nearest one that was repeated. Counting from the valence-band top, the first cell alone gave (+1/0) at 0.25 eV.", "At a charge of +1, with one unpaired electron and 67% of the atoms' spin on one Pt and one As, it has 3 As at 2.40 to 2.60 Å, 2 In at 2.63 to 2.66 Å and 1 Al at 2.75 Å. At a charge of 0, it has 1 Al at 2.50 Å, 3 As at 2.53 to 2.59 Å and 2 In at 2.66 Å.", "These energies put the crystal 8 meV per atom above its competing phases of other formulas, which is within the functional's error, so it is taken as level with them, which narrows the chemical potentials' range or fixes them. From its element at 0 K, whatever else that would form, it costs 1.24 eV less.", "At a charge of +1 the defect can capture an electron from the conduction-band bottom, which frees 0.73 eV. The atoms then move, by 4.8 amu^½ Å in mass-weighted distance, and give 0.26 eV to phonons, so the emission peaks at 0.47 eV. Of that relaxation, 0.03 eV is the correction for the cell's size, mostly for the ions' polarisation beyond it. The motion and its forces are only those within the cell. By the forces that set off that motion, the phonons' mean energy is 18 meV, and so the Huang–Rhys factor is 15. That makes the band 0.16 eV wide at half its height in the cold, and 0.28 eV at 300 K. The two states' parabolas cross 0.21 eV up, which is the classical barrier to capture without light. Any error in HSE06's gap passes into these energies. Stiff modes rule the phonons' mean energy, so the Huang–Rhys factor is a lower bound. This isn't the light of a transition within Pt's own d or f shells, which wasn't calculated. In our tests of an earlier version of this method in GaN, emission peaks were 0.15 to 0.9 eV too low, or 4 to 26% of its gap.", "Where Pt has a partly filled d or f shell, its levels are less sure, since r²SCAN misplaces such a shell.", "With the Fermi level at the valence-band top, the formation energy is 4.04 eV at a charge of +4, 4.66 eV at −1 and 6.22 eV at −2. By these runs those charges are never stable, and in a larger cell the defect may not keep them.", "At a charge of +3, where it isn't stable, the last carriers may be the band's own, which only so small a cell holds near the defect.", "The chemical potentials rest on energies at 0 K in r²SCAN+rVV10, by our DFT code, of the elements, the host and any competing phases, each relaxed within its symmetry and searched for lower magnetic states in small cells. Those phases were picked from lists of known and predicted crystals by earlier calculations and learned potentials' estimates, so one may have been missed. Unmeasured cells that seem to be only the host with a little of the guest weren't counted."], "on HSE06": ["Our DFT code then relaxed the perfect cell and eight of the defect's structures in HSE06, on the same lattice but without dispersion forces. The perfect cell's atoms hardly moved. The valence-band top and the gap of 1.04 eV are HSE06's by our DFT code for the crystal's own cell, whose atoms were relaxed likewise, but on a k-mesh and with its symmetry kept. That hardly changed the gap.", "At each structure's end our DFT code searched for a lower electronic state, with the net spin free. The atoms were held in that search, so it can miss a state that is lower only once they have moved. For the states that count it found none more than 0.03 eV lower.", "That changed their energies by −0.13 eV at +2, −0.01 eV at +1 and +0.04 eV at 0. In that cell they and the perfect crystal were last relaxed with four k-points in place of one, which by itself changed their energies by up to 0.02 eV. HSE06 wasn't run in that cell, and its energies at those charges are given the same changes. Any other charge takes the change of the nearest one that was repeated.", "As the Fermi level rises through the gap, the defect's charge goes from +1 to 0. (+1/0) lies 0.31 eV above the valence-band top and 0.73 eV below the conduction-band bottom. No negative state was found to be stable in the gap.", "Counting from the valence-band top, the study from r²SCAN+rVV10's energies, in the same gap, has (+1/0) at 0.30 eV.", "At a charge of +1, with one unpaired electron and 61% of the atoms' spin on one As and one Pt, it has 3 As at 2.40 to 2.60 Å, 2 In at 2.63 to 2.66 Å and 1 Al at 2.77 Å. At a charge of 0, it has 1 Al at 2.50 Å, 3 As at 2.52 to 2.59 Å and 2 In at 2.66 Å.", "The defect's own relaxation in HSE06 gained 0.03 eV at +4, 0.01 eV at +3, 0.01 eV at +2, 0.01 eV at +1, 0.01 eV at 0, 0.01 eV at −1 and 0.01 eV at −2.", "At a charge of +1 the defect can capture an electron from the conduction-band bottom, which frees 0.73 eV. The atoms then move, by 4.9 amu^½ Å in mass-weighted distance, and give 0.29 eV to phonons, so the emission peaks at 0.44 eV. Of that relaxation, 0.03 eV is the correction for the cell's size, mostly for the ions' polarisation beyond it. The motion and its forces are only those within the cell. By the forces that set off that motion, the phonons' mean energy is 18 meV, and so the Huang–Rhys factor is 16. That makes the band 0.17 eV wide at half its height in the cold, and 0.29 eV at 300 K. The two states' parabolas cross 0.17 eV up, which is the classical barrier to capture without light. Any error in HSE06's gap passes into these energies. Stiff modes rule the phonons' mean energy, so the Huang–Rhys factor is a lower bound. This isn't the light of a transition within Pt's own d or f shells, which wasn't calculated. This hybrid's light, as it's calculated here, wasn't checked against measurement.", "Where Pt has a partly filled d or f shell, its levels are less sure, since its starting structures and spins come from semilocal functionals, and a hybrid too can misplace such a shell.", "The search can miss holes that are trapped on separate anions, and the hybrid was given a further start for them only where its notes say so, on one choice of atoms. So a state with several holes may lie lower than any here, by some tenths of an eV or more, which would move or add levels on the valence band's side."], "on DD-RSH-CAM": ["Our DFT code then relaxed the perfect cell and eight of the defect's structures in DD-RSH-CAM, on the same lattice but without dispersion forces. The perfect cell's atoms hardly moved. The valence-band top and the gap of 1.15 eV are DD-RSH-CAM's by our DFT code for the crystal's own cell, whose atoms were relaxed likewise, but on a k-mesh and with its symmetry kept. That hardly changed the gap. DD-RSH-CAM's share of exact exchange falls from 100% at short range to 9% at long range, which is the inverse of the crystal's electronic permittivity, and is half way between at 0.4 Å.", "At each structure's end our DFT code searched for a lower electronic state, with the net spin free. The atoms were held in that search, so it can miss a state that is lower only once they have moved. For the states that count it found none more than 0.03 eV lower.", "That changed their energies by −0.13 eV at +2, −0.01 eV at +1 and +0.04 eV at 0. In that cell they and the perfect crystal were last relaxed with four k-points in place of one, which by itself changed their energies by up to 0.02 eV. DD-RSH-CAM wasn't run in that cell, and its energies at those charges are given the same changes. Any other charge takes the change of the nearest one that was repeated.", "As the Fermi level rises through the gap, the defect's charge goes from +1 to 0. (+1/0) lies 0.29 eV above the valence-band top and 0.86 eV below the conduction-band bottom. No negative state was found to be stable in the gap.", "Counting from the valence-band top, the study from r²SCAN+rVV10's energies, in HSE06's gap of 1.0 eV, has (+1/0) at 0.30 eV. That puts (+1/0) 0.73 eV below HSE06's conduction-band bottom.", "At a charge of +1, with one unpaired electron and 60% of the atoms' spin on one As and one Pt, it has 3 As at 2.40 to 2.60 Å, 2 In at 2.63 to 2.67 Å and 1 Al at 2.76 Å. At a charge of 0, it has 1 Al at 2.49 Å, 3 As at 2.52 to 2.59 Å and 2 In at 2.66 Å.", "The defect's own relaxation in DD-RSH-CAM gained 0.01 eV at +4, 0.01 eV at +3, 0.01 eV at +2, 0.01 eV at +1, 0.01 eV at 0, 0.01 eV at −1 and 0.00 eV at −2.", "At a charge of +1 the defect can capture an electron from the conduction-band bottom, which frees 0.86 eV. The atoms then move, by 4.8 amu^½ Å in mass-weighted distance, and give 0.29 eV to phonons, so the emission peaks at 0.57 eV. Of that relaxation, 0.03 eV is the correction for the cell's size, mostly for the ions' polarisation beyond it. The motion and its forces are only those within the cell. By the forces that set off that motion, the phonons' mean energy is 18 meV, and so the Huang–Rhys factor is 16. That makes the band 0.17 eV wide at half its height in the cold, and 0.29 eV at 300 K. The two states' parabolas cross 0.28 eV up, which is the classical barrier to capture without light. Any error in DD-RSH-CAM's gap passes into these energies. Stiff modes rule the phonons' mean energy, so the Huang–Rhys factor is a lower bound. This isn't the light of a transition within Pt's own d or f shells, which wasn't calculated. This hybrid's light, as it's calculated here, wasn't checked against measurement.", "Where Pt has a partly filled d or f shell, its levels are less sure, since its starting structures and spins come from semilocal functionals, and a hybrid too can misplace such a shell.", "The search can miss holes that are trapped on separate anions, and the hybrid was given a further start for them only where its notes say so, on one choice of atoms. So a state with several holes may lie lower than any here, by some tenths of an eV or more, which would move or add levels on the valence band's side."]}, "run_times": ["HSE06 single point, with a search for lower states, in our DFT code, 2 runs (48 to 49 atoms): 75 to 197 s each on 8 vCPUs (AMD EPYC).", "HSE06 relaxation, with a search for lower states, in our DFT code, 9 runs (48 to 49 atoms): 168 to 998 s each on 8 vCPUs (AMD EPYC, Intel Xeon).", "HSE06 band edges of the host in our DFT code, 2 runs (8 atoms): 11 to 29 s each on 16 vCPUs (AMD EPYC, Intel Xeon).", "HSE06 relaxation of the host's own cell in our DFT code (8 atoms): 22 s on 8 vCPUs (Intel Xeon).", "DD-RSH-CAM single point, with a search for lower states, in our DFT code, 2 runs (48 to 49 atoms): 165 to 288 s each on 8 vCPUs (Intel Xeon).", "DD-RSH-CAM relaxation, with a search for lower states, in our DFT code, 9 runs (48 to 49 atoms): 293 to 1,862 s each on 8 vCPUs (AMD EPYC, Intel Xeon).", "DD-RSH-CAM band edges of the host in our DFT code, 2 runs (8 atoms): 16 to 19 s each on 16 vCPUs (AMD EPYC, Intel Xeon).", "DD-RSH-CAM relaxation of the host's own cell in our DFT code (8 atoms): 57 s on 8 vCPUs (Intel Xeon).", "HSE06 single point of a reference in our DFT code (1 atoms): 9 s on 8 vCPUs (AMD EPYC).", "r²SCAN+rVV10 single point, with a search for lower states, in our DFT code, 3 runs (48 to 49 atoms): 96 to 163 s each on 8 vCPUs (AMD EPYC, Intel Xeon).", "r²SCAN+rVV10 single point of a reference in our DFT code (1 atoms): 4 s on 8 vCPUs (AMD EPYC).", "G₀W₀ of the host in our DFT code (8 atoms): 11 s on 16 vCPUs (AMD EPYC).", "G₀W₀ of a doped supercell in our DFT code (49 atoms): 230 s on 16 vCPUs (AMD EPYC)."]}